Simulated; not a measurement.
{"formula": "Li2PbGeS4", "space_group": "I-42m", "property": "relaxed structure and ground state", "method": {"name": "HSEsol", "program": "dft", "in_general": "The crystal is relaxed with density functional theory in a plane-wave PAW code, using HSEsol, a hybrid of PBEsol with a quarter of exact exchange at short range, with spin. DFT starts from a learned potential's guess (PET-MAD or PET-OMat) where that lies near the starting structure, and from the starting structure too where the guess goes far. A few collinear magnetic orders are tried wherever a moment survives, and the relaxation keeps the starting symmetry unless such an order lowers it. All this is at 0 K, for perfectly ordered crystals, without zero-point energy, spin–orbit coupling, a Hubbard U or long-range dispersion forces. Here r²SCAN relaxes each crystal first and searches its magnetic orders. HSEsol then relaxes it again on a coarser k-mesh, and its energy is corrected to the usual mesh by the change that r²SCAN shows between the two. In HSE06, where we tested it, that leaves an error of about 2 meV per atom in an insulator, and up to 20 in a metal. Where both functionals give a crystal no moments and a gap of over 0.15 eV, and r²SCAN shows that the coarser mesh displaces its structure, that is corrected in the same way.", "caveats": ["Spin–orbit coupling, which is left out, may narrow this gap. In our tests on 186 insulators with lead, pooled over methods from PBE and r²SCAN to hybrids and G₀W₀, it took 0.3 eV off the gap in the median, and up to 1.4.", "HSEsol keeps HSE06's screening length, which HSE06's authors chose partly by its agreement with 13 solids' measured band gaps, and this crystal may have been among them."]}, "values": {"volume_Å3_per_atom": 20.14, "density_g_per_cm3": 4.35, "formation_energy_eV_per_atom": -0.912, "band_gap_eV": 3.0, "least_direct_gap_eV": 3.04, "magnetic_order": "none"}, "structure": {"cell": {"a": 6.481, "c": 7.67}, "sites": [["Li", "4d", 0, 0.5, 0.25], ["Pb", "2a", 0, 0, 0], ["Ge", "2b", 0, 0, 0.5], ["S", "8i", 0.197, 0.197, 0.3357]], "relaxed_in": "HSEsol", "starting_structure": "a measured one from the Crystallography Open Database", "before_relaxation": {"space_group": "I-42m", "cell": {"a": 6.522, "c": 7.76}, "sites": [["Li", "4d", 0, 0.5, 0.25], ["Pb", "2a", 0, 0, 0], ["Ge", "2b", 0, 0, 0.5], ["S", "8i", 0.197, 0.197, 0.3376]]}}, "measured": ["Measured at an unlisted temperature: a = 6.522 Å and c = 7.760 Å (Aitken et al., Chemistry of Materials, 2001; COD 4002652). The relaxed volume is 2.4% smaller. In the measured cell, the relaxed fractional coordinates put every atom within 0.02 Å of its measured place."], "notes_on_the_results": {"notes": ["Relaxed Li₂PbGeS₄: space group I-42m, 8 atoms in the primitive cell, 20.14 Å³ per atom, 4.35 g/cm³", "Neighbours: Li has 4 S at 2.43 Å [LiS₄, with angles of 94 and 149°]. Pb has 8 S (4 at 3.05 and 4 at 3.14 Å) [PbS₈ triangular dodecahedron]. Ge has 4 S at 2.20 Å [GeS₄ tetrahedron]. S has 1 Ge at 2.20 Å, 2 Li at 2.43 Å and 2 Pb at 3.05 and 3.14 Å. The shortest Li–Pb distance is 3.77 Å, Li–Ge 3.77 Å, Li–Li 3.84 Å and Pb–Ge 3.84 Å.", "Formation energy: −0.912 eV per atom, from bcc Li (space group Im-3m), fcc Pb (space group Fm-3m), Ge (space group Fd-3m) and orthorhombic S₈ (space group Fddd).", "Magnetism: no moments.", "r²SCAN had relaxed the crystal to 20.93 Å³ per atom.", "Band gap (HSEsol): 3.00 eV, indirect, from the zone-boundary point k = (0.5, 0, 0.5) to a point near k = (0.7, 0, 0.16). The least direct gap is 3.04 eV, at a point near k = (0.7, 0, 0.16). Spin–orbit coupling, which is left out, may narrow this gap. In our tests on 186 insulators with lead, pooled over methods from PBE and r²SCAN to hybrids and G₀W₀, it took 0.3 eV off the gap in the median, and up to 1.4. On this structure r²SCAN's gap is 2.68 eV, from the zone-boundary point k = (0.5, 0, 0.5) to a point near k = (0.28, 0.28, 0.56), and its least direct gap is 2.75 eV. Here k is in the reciprocal axes of the conventional cell."]}, "run_times": {"this_calculation": ["The learned potential PET-MAD, first guess at the structure, which DFT may not use (8 atoms): 10 s on 4 vCPUs (Intel Xeon).", "r²SCAN single point, 3 runs (8 atoms): from 4 s (3×3×3 k-mesh) to 12 s (256 k-points) on 4 vCPUs, summing to 27 s.", "r²SCAN relaxation, 2 runs (8 atoms): 17 s (6×6×6 k-mesh, 3 steps) and 19 s (75 k-points, 7 steps) on 4 vCPUs (AMD EPYC).", "HSEsol relaxation (8 atoms, 3×3×3 k-mesh, 6 steps): 57 s on 16 vCPUs (AMD EPYC).", "r²SCAN single point with band energies, 3 runs (8 atoms, 75 k-points): from 6 s (bands at 31 k-points) to 10 s (bands at 11 k-points) on 4 vCPUs, summing to 24 s.", "HSEsol single point with band energies (8 atoms, 75 k-points, bands at 7 k-points): 70 s on 16 vCPUs (AMD EPYC).", "Together these used 40 vCPU-minutes."]}}